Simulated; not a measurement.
{"formula": "YMgAu4", "space_group": "C2/m", "property": "plasma frequency and Fermi velocity", "method": {"name": "r²SCAN", "program": "The DFT code and BoltzTraP2 26.3.1", "known_error": "In our tests on 28 metals, its plasma frequencies missed the measured ones by 13% in the median and were mostly too high, most of all in the magnets Fe and FeSn, at 1.7 and 2.6 times the measured."}, "notes": ["BoltzTraP2 interpolated the bands from 1418 irreducible k-points. The sums over the Fermi surface are at 300 K, without spin–orbit coupling. The plasma frequency is Drude's, unscreened. All electrons are taken to have one mean free path λ, which isn't calculated. Correlations that make electrons heavier are left out."], "structure": {"cell": {"a": 9.475, "b": 3.7, "c": 7.093, "beta": 110.63}, "sites": [["Y", "2a", 0, 0, 0], ["Mg", "2c", 0, 0, 0.5], ["Au", "4i", 0.3377, 0, 0.1887], ["Au", "4i", 0.3372, 0, 0.6566]], "relaxed_in": "r²SCAN", "starting_structure": "a calculated one from the Alexandria database"}, "values": {"plasma_frequency_eV": 5.63, "rms_fermi_velocity_1e5_m_per_s": 8.04, "resistivity_times_mean_free_path_1e-16_ohm_m2": 13.0, "lowest_plasma_frequency_eV": 5.27, "highest_plasma_frequency_eV": 6.09, "resistivity_times_mean_free_path_along_best_axis_1e-16_ohm_m2": 10.9, "resistivity_times_mean_free_path_along_worst_axis_1e-16_ohm_m2": 15.1}, "ground_state": {"method": "r²SCAN", "program": "dft", "energy_above_hull_meV_per_atom": 29, "magnetic_order": "none"}, "notes_on_the_results": {"notes": ["The plasma frequency is 6.09 eV at 8° from a, 5.48 at 8° from the normal to the ab plane and 5.27 along b, with a root mean square of 5.63. On their own k-mesh, these sums have 0.36 states per eV and atom at the Fermi level.", "The resistivity times λ is 10.9 × 10⁻¹⁶ Ω m² at 5° from a, 13.5 at 5° from the normal to the ab plane and 15.1 along b, with a harmonic mean of 13.0."]}, "run_times": {"this_property": ["r²SCAN single point with band energies, 5 runs (6 atoms, 480 k-points): from 9 s (bands at 320 k-points) to 21 s (bands at 1,418 k-points) on 16 vCPUs (AMD EPYC), summing to 61 s.", "BoltzTraP2, band interpolation and Boltzmann transport, 3 runs (6 atoms): from 9 s (3 bands, 209 irreducible k-points) to 16 s (4 bands, 1,418 irreducible k-points) on 4 vCPUs (AMD EPYC), summing to 35 s.", "Together these used 19 vCPU-minutes."]}}